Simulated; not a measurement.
{"formula": "Ni31Si12", "space_group": "P321", "property": "the elastic constants, and the bulk, shear and Young's moduli, in a hybrid", "method": {"name": "small strains in a hybrid, starting from the crystal as relaxed in PBE0", "program": "dft", "run_in": "PBE0", "as_run": ["The DFT code strained the relaxed crystal in PBE0. Its stresses are corrected for a coarse k-mesh by runs of r²SCAN. r²SCAN has next to no gap there, so a second coarse mesh checks that correction. With unscreened exchange a metal's shear constants may be further off."], "in_general": "The crystal is strained slightly along each independent direction, in the hybrid that relaxed it and its own magnetic order. Each cell's atoms are relaxed on a coarse k-mesh, and r²SCAN's change of stress on a fine one corrects for that, except in a magnetic or correlated insulator, or where a strain nearly closes r²SCAN's gap. The moduli are Hill's means at 0 K. The DFT code relaxes the crystal and each strained cell's atoms, and gives the stresses. Our own scripts combine them and fit the constants.", "caveats": ["Those differ slightly, which adds to the error of any difference between the runs, and can by itself fail a check."]}, "caution": "Some of these results are doubtful; see the notes after them.", "structure": {"cell": {"a": 6.568, "c": 12.203}, "sites": [["Ni", "1a", 0, 0, 0], ["Ni", "2c", 0, 0, 0.4033], ["Ni", "2d", "1/3", "2/3", 0.062], ["Ni", "2d", "1/3", "2/3", 0.5749], ["Ni", "6g", 0.0401, 0.3592, 0.1936], ["Ni", "6g", 0.0412, 0.7032, 0.6973], ["Ni", "6g", 0.065, 0.6929, 0.9038], ["Ni", "6g", 0.084, 0.4154, 0.4056], ["Si", "2c", 0, 0, 0.2088], ["Si", "2d", "1/3", "2/3", 0.2752], ["Si", "2d", "1/3", "2/3", 0.7773], ["Si", "3e", 0.351, 0, 0], ["Si", "3f", 0.6809, 0, 0.5]], "relaxed_in": "PBE0", "starting_structure": "a measured one from the Crystallography Open Database"}, "values": {"bulk_modulus_in_GPa": 220, "shear_modulus_in_GPa": 63, "Young's_modulus_in_GPa": 173}, "notes_on_the_results": {"notes": ["The DFT code strained the relaxed crystal in PBE0. Its stresses are corrected for a coarse k-mesh by runs of r²SCAN. r²SCAN has next to no gap there, so a second coarse mesh checks that correction. With unscreened exchange a metal's shear constants may be further off.", "Elastic constants in GPa (atoms relaxed under strains of about 2%, x along a and y in the plane of a and b): C₁₁ = 316, C₁₂ = 183, C₁₃ = 170, C₃₃ = 298, C₄₄ = 58.1, C₁₄ = −4.5.", "A polycrystal, by Hill's mean: bulk modulus 220 GPa, shear modulus 63.3 GPa, Young's modulus 173 GPa, Poisson's ratio 0.37.", "A strain moves atoms by up to 0.06 Å, so a constant may depend on the strain's size.", "With 18 k-points on the coarse mesh in place of 9, the bulk and shear moduli are 220 and 70.7 GPa, and single strains' stiffnesses move by up to 16%.", "Held at PBE0's lattice and not its own, and with its atoms relaxed, r²SCAN gives a bulk modulus of 228 GPa and a shear modulus of 76.7 GPa."], "on_the_method": {"caveats": ["With 18 k-points on the coarse mesh in place of 9, the bulk and shear moduli are 220 and 70.7 GPa, and single strains' stiffnesses move by up to 16%."]}}, "run_times": {"this_calculation": ["r²SCAN relaxation in a fixed cell for the elastic constants, 5 runs (43 atoms, 405 k-points, 5 steps): 12 to 34 min each on 16 vCPUs (AMD EPYC), summing to 2.3 h.", "PBE0 relaxation in a fixed cell for the elastic constants, 2 runs (43 atoms, 9 k-points): 12 min (7 steps) and 12 min (6 steps) on 32 vCPUs (AMD EPYC).", "PBE0 relaxation in a fixed cell for the elastic constants, 2 runs (43 atoms, 9 k-points): 29 min (6 steps) and 37 min (8 steps) on 16 vCPUs.", "r²SCAN single point for the elastic constants, 8 runs (43 atoms): from 26 s (9 k-points) to 45 s (18 k-points) on 4 vCPUs (AMD EPYC), summing to 4.8 min.", "r²SCAN single point for the elastic constants, 4 runs (43 atoms, 405 k-points): 6.2 to 13 min each on 16 vCPUs, summing to 37 min.", "PBE0 single point for the elastic constants, 4 runs (43 atoms, 18 k-points): 4.1 to 10 min each on 32 vCPUs, summing to 26 min.", "Together these used 91 vCPU-hours."]}}